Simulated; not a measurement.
{"formula": "Ca2CrTaO6", "space_group": "P2_1/m", "property": "altermagnetism and spin splitting", "method": {"name": "r²SCAN+U (U = 1 eV on Cr)", "program": "dft", "known_error": "Its classing of a given order agreed with a second analysis for all 137 antiferromagnets in our tests, so it is as sure as the calculated order and structure."}, "notes": ["The values leave out spin–orbit coupling.", "The remaining notes are on the crystal's structure and ground state.", "In our tests on oxides, the gap in r²SCAN with a U missed measured ones by 0.5 eV on average, and was about as often too wide as too narrow.", "r²SCAN+U can choose the wrong magnetic order, or give one to a crystal that really has none."], "caution": "The crystal's structure or ground state is in some doubt; see the notes after the results.", "values": {"is_altermagnet": false, "largest_spin_moment_within_a_sphere_μB": 2.4, "best_other_order_less_best_altermagnet_meV_per_magnetic_atom": -3.3}, "structure": {"cell": {"a": 5.394, "b": 7.74, "c": 5.526, "beta": 90.14}, "sites": [["Ca", "2e", 0.011, 0.25, 0.4385], ["Ca", "2e", 0.4936, 0.25, 0.963], ["Cr", "2a", 0, 0, 0], ["Ta", "2d", 0.5, 0, 0.5], ["O", "2e", 0.5864, 0.25, 0.5243], ["O", "2e", 0.914, 0.25, 0.0264], ["O", "4f", 0.2082, 0.0428, 0.7036], ["O", "4f", 0.2976, 0.0443, 0.2102]], "relaxed_in": "r²SCAN+U (U = 1 eV on Cr)", "starting_structure": "a calculated one from the Materials Project"}, "ground_state": {"method": "r²SCAN+U", "program": "dft", "energy_above_hull_meV_per_atom": 27, "magnetic_order": "antiferromagnetic"}, "notes_on_the_results": {"notes": ["In the calculated order, spins are opposed in all of the Cr–Cr pairs at 3.87 Å and in all at 5.39 Å. The real crystal's pattern can be another.", "It isn't an altermagnet, since a translation takes one spin's atoms to the other's, which makes the two spins' bands the same at every k-point. Of the orders that were searched, the best altermagnet lies 3.3 meV per Cr higher. That compares the best order of each sort on the structure and k-points of the search's rougher runs, and so leaves out what each gains by relaxing.", "The remaining notes are on the crystal's structure and ground state.", "The crystal lies 27 meV per atom above another structure of this formula, one from the Materials Project in space group P2_1/c."]}}